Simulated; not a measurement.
{"series": "F atoms in place of O in amorphous Ga₂O₃", "what_changes": "the site, named by the metals about the O that was taken out", "about": "These values are gathered from the members' own records, and the series may have further members that aren't given here. A pair of members is compared in the methods that have both. The methods disagree on it if two put it in opposite orders, each by more than any stated margin, and it's otherwise too close to tell if one is within that margin. Signs are counted likewise. A percentage is null where the mean size is within the margin. Agreement between methods doesn't show that they're right.", "quantities": [{"quantity": "the level (+1/−1) from the conduction edge, in eV", "methods_and_checks": ["Plane-wave PAW DFT in our DFT code, in periodic amorphous cells of about 72 metal atoms that a learned potential quenched and r²SCAN relaxed. r²SCAN found the structures, and the hybrids are single points there. DD-PBE0 has 1/ε∞ of exact exchange, and HISS is a double range-separated hybrid. Each site is an O that was chosen at random, apart from its cell's others. \"HSE06, relaxed\" is no single point, but has each structure converged again in HSE06. At each charge DFT relaxed starting structures about the site. Where a first round of those gave a form of the wanted sort, with an even number of electrons, a learned potential proposed more. The lowest form of that sort was taken, which needn't be the lowest in the cell. Where hops were searched, it then settled, step by step, into any lower minimum that it reaches with its charge kept, either over less than 0.2 eV or, if that minimum is no hop away, by a way no higher than its lowest hop. The film wasn't annealed about it. At +1 it's the ion F⁻ at the chosen O's site, or within 2.5 Å of it. At −1, r²SCAN searched for a form that traps two further electrons on metals, of which one lies within 4.2 Å of that site or of the ion. Where there is none, or the level (+1/−1) lies over the conduction edge, it's a shallow donor as far as this search shows, and any such trap is at most metastable. Its starts had the ion at or beside its site, so that form and level are for an ion that has had no time to diffuse away. Parting into a neutral vacancy and a distant ion is often lower, and is estimated apart, where both were calculated. That adds the vacancy's formation energy to that of the added ion that is its cell's lowest in r²SCAN, with no interaction or barrier. Charge 0 wasn't searched, since all three traps of one electron that we tested gave it to the band in a larger cell. A formation energy has the Fermi level at the same method's conduction edge, counts F from ½F₂ and O from ½O₂ at rest, and has Kumagai and Oba's correction for a charge's images. A level (q/q′) is the Fermi level at which those charges' lowest forms tie. Unless they say otherwise, levels are counted from the same method's conduction edge in the perfect cell, with its atoms at rest, so a positive one is in the band. The valence edge is that cell's highest filled level, and a level under it means that the holes would rather be in the band. Two charges' forms may lie at different places, and what is calculated from both then includes the energy of that move. A site that has no such form, as one that traps nothing, has no value. At 30 sites of ten such defects in three compositions, r²SCAN's search was repeated with up to twice the starts and other random shakes. Of their 55 forms, 51 kept their energy within 0.05 eV. The other four differed by 0.3 to 0.5 eV (20 to 35% of r²SCAN's mean gap), two each way, so a search can miss a lower form. The two that fell were among the five traps beside F or Cl, so the level (+1/−1) may well be too high, there by 0.15 eV. In cells four times as large, relaxed again in r²SCAN at the lower cutoff and with no new search, 55 formation energies moved by 0.13 eV, and 39 levels by 0.12 (root mean squares; both about 9% of that gap). Those of charged added O, of two holes and of two trapped electrons moved by up to 0.5. At the same structures, 16 r²SCAN levels differed in VASP by 0.04 eV, and 47 formation energies by 0.08 (root mean squares; 3 and 6% of that gap). From each method's conduction edge, 27 two-electron levels of added O, and of N, F or Cl in an O's place, lay on average 0.60 eV higher in r²SCAN than in the RPA with G₀W₀'s edge, and 0.42 higher in HSE06 (20 and 14% of G₀W₀'s gap). DD-PBE0's and HISS's differed from the RPA's by 2 and 4% of it (root mean squares). No energy or level of this defect in an amorphous film was compared with a measurement, so those and their trends with composition are unchecked. In crystals, the enthalpies of making ZnF₂ and GaF₃ from their metals' oxides and F₂, with O₂ given off, were compared with measured ones, at 298 K and with r²SCAN's harmonic modes. HSE06's were 2.5% off (0.05 eV for each F; a root mean square), within our bar of 0.2 eV, r²SCAN's and DD-PBE0's 3%, and HISS's 6%. In crystalline In₂O₃ and ZnO, r²SCAN's search found no form that traps further electrons. That agrees with measured films of In₂O₃ and (Mg,Zn)O, in which F is a shallow donor, though most of their F gives no carrier. HSE06's gap of amorphous InGaZnO₄ is 21% under measured ones, and DD-PBE0's and HISS's are 8 to 9% over."], "members": [{"member": "cell 1, site 108 (Ga3)", "note": "Its charges' forms lie 2.4 Å apart.", "r²SCAN": 0.06, "HSE06": -0.21, "DD-PBE0": -0.72, "HISS": -0.55, "HSE06, relaxed": -0.23}, {"member": "cell 1, site 80 (Ga3)", "r²SCAN": 0.61, "HSE06": 0.35, "DD-PBE0": -0.18, "HISS": -0.01, "HSE06, relaxed": 0.32}, {"member": "cell 2, site 148 (Ga3)", "r²SCAN": -0.13, "HSE06": -0.38, "DD-PBE0": -0.91, "HISS": -0.75, "HSE06, relaxed": -0.4}, {"member": "cell 2, site 154 (Ga3)", "note": "Its charges' forms lie 2.5 Å apart.", "r²SCAN": 0.19, "HSE06": -0.08, "DD-PBE0": -0.59, "HISS": -0.42, "HSE06, relaxed": -0.1}, {"member": "cell 3, site 104 (Ga3)", "r²SCAN": 0.17, "HSE06": -0.1, "DD-PBE0": -0.63, "HISS": -0.48, "HSE06, relaxed": -0.12}, {"member": "cell 3, site 144 (Ga3)", "r²SCAN": 0.3, "HSE06": 0.08, "DD-PBE0": -0.42, "HISS": -0.24, "HSE06, relaxed": 0.05}, {"member": "cell 4, site 104 (Ga3)", "note": "A form of it settled lower while its hops were searched.", "r²SCAN": 0.28, "HSE06": -0.04, "DD-PBE0": -0.61, "HISS": -0.49, "HSE06, relaxed": -0.06}, {"member": "cell 4, site 93 (Ga4)", "note": "Its charges' forms lie 2.9 Å apart.", "r²SCAN": 0.18, "HSE06": -0.01, "DD-PBE0": -0.47, "HISS": -0.2, "HSE06, relaxed": -0.04}, {"member": "cell 5, site 112 (Ga3)", "r²SCAN": 0.22, "HSE06": 0.01, "DD-PBE0": -0.48, "HISS": -0.26, "HSE06, relaxed": -0.02}, {"member": "cell 5, site 136 (Ga3)", "note": "Its charges' forms lie 2.2 Å apart. A form of it settled lower while its hops were searched.", "r²SCAN": 0.46, "HSE06": 0.13, "DD-PBE0": -0.43, "HISS": -0.35, "HSE06, relaxed": 0.11}, {"member": "cell 6, site 112 (Ga3)", "r²SCAN": 0.26, "HSE06": 0.01, "DD-PBE0": -0.53, "HISS": -0.36, "HSE06, relaxed": -0.03}, {"member": "cell 6, site 126 (Ga3)", "note": "Its charges' forms lie 3.8 Å apart.", "r²SCAN": 0.37, "HSE06": 0.12, "DD-PBE0": -0.41, "HISS": -0.24, "HSE06, relaxed": 0.06}, {"member": "cell 7, site 166 (Ga3)", "note": "Its charges' forms lie 2.7 Å apart.", "r²SCAN": 0.2, "HSE06": -0.01, "DD-PBE0": -0.52, "HISS": -0.33, "HSE06, relaxed": -0.04}, {"member": "cell 7, site 179 (Ga3)", "r²SCAN": 0.19, "HSE06": -0.05, "DD-PBE0": -0.56, "HISS": -0.39, "HSE06, relaxed": -0.07}, {"member": "cell 8, site 156 (Ga3)", "r²SCAN": 0.17, "HSE06": -0.03, "DD-PBE0": -0.54, "HISS": -0.33, "HSE06, relaxed": -0.06}, {"member": "cell 8, site 83 (Ga3)", "note": "Its charges' forms lie 2.1 Å apart.", "r²SCAN": 0.61, "HSE06": 0.34, "DD-PBE0": -0.18, "HISS": -0.03, "HSE06, relaxed": 0.32}], "agreement": {"margin": 0.05, "all methods": {"on_each_member's_sign": {"agree": 1, "disagree": 15}, "on_each_pair's_order": {"agree": 70, "disagree": 11, "too_close_to_tell": 39}}, "HSE06 against r²SCAN": {"on_each_member's_sign": {"agree": 6, "disagree": 3, "too_close_to_tell": 7}, "on_each_pair's_order": {"agree": 82, "disagree": 0, "too_close_to_tell": 38}, "mean_difference": -0.251, "mean_absolute_difference_as_percent_of_the_mean_size": 91.1, "mean_absolute_difference_in_changes_between_members_as_percent_of_their_mean_size": 21.8}, "DD-PBE0 against r²SCAN": {"on_each_member's_sign": {"agree": 1, "disagree": 15}, "on_each_pair's_order": {"agree": 77, "disagree": 5, "too_close_to_tell": 38}, "mean_difference": -0.77, "mean_absolute_difference_as_percent_of_the_mean_size": 280.0, "mean_absolute_difference_in_changes_between_members_as_percent_of_their_mean_size": 33.8}, "HISS against r²SCAN": {"on_each_member's_sign": {"agree": 1, "disagree": 13, "too_close_to_tell": 2}, "on_each_pair's_order": {"agree": 70, "disagree": 11, "too_close_to_tell": 39}, "mean_difference": -0.598, "mean_absolute_difference_as_percent_of_the_mean_size": 217.5, "mean_absolute_difference_in_changes_between_members_as_percent_of_their_mean_size": 55.1}, "HSE06, relaxed against r²SCAN": {"on_each_member's_sign": {"agree": 5, "disagree": 6, "too_close_to_tell": 5}, "on_each_pair's_order": {"agree": 82, "disagree": 0, "too_close_to_tell": 38}, "mean_difference": -0.278, "mean_absolute_difference_as_percent_of_the_mean_size": 101.1, "mean_absolute_difference_in_changes_between_members_as_percent_of_their_mean_size": 20.6}}}, {"quantity": "the formation energy at charge +1, in eV"}, {"quantity": "the formation energy at charge −1, in eV"}, {"quantity": "the Fermi level at which the ion at charge +1 would take two electrons and part into a neutral vacancy and a distant ion, from the conduction edge, in eV", "methods_and_checks": ["Plane-wave PAW DFT in our DFT code, in periodic amorphous cells of about 72 metal atoms that a learned potential quenched and r²SCAN relaxed. r²SCAN found the structures, and the hybrids are single points there. DD-PBE0 has 1/ε∞ of exact exchange, and HISS is a double range-separated hybrid. Each site is an O that was chosen at random, apart from its cell's others. \"HSE06, relaxed\" is no single point, but has each structure converged again in HSE06. At each charge DFT relaxed starting structures about the site. Where a first round of those gave a form of the wanted sort, with an even number of electrons, a learned potential proposed more. The lowest form of that sort was taken, which needn't be the lowest in the cell. Where hops were searched, it then settled, step by step, into any lower minimum that it reaches with its charge kept, either over less than 0.2 eV or, if that minimum is no hop away, by a way no higher than its lowest hop. The film wasn't annealed about it. At +1 it's the ion F⁻ at the chosen O's site, or within 2.5 Å of it. At −1, r²SCAN searched for a form that traps two further electrons on metals, of which one lies within 4.2 Å of that site or of the ion. Where there is none, or the level (+1/−1) lies over the conduction edge, it's a shallow donor as far as this search shows, and any such trap is at most metastable. Its starts had the ion at or beside its site, so that form and level are for an ion that has had no time to diffuse away. Parting into a neutral vacancy and a distant ion is often lower, and is estimated apart, where both were calculated. That adds the vacancy's formation energy to that of the added ion that is its cell's lowest in r²SCAN, with no interaction or barrier. Charge 0 wasn't searched, since all three traps of one electron that we tested gave it to the band in a larger cell. A formation energy has the Fermi level at the same method's conduction edge, counts F from ½F₂ and O from ½O₂ at rest, and has Kumagai and Oba's correction for a charge's images. A level (q/q′) is the Fermi level at which those charges' lowest forms tie. Unless they say otherwise, levels are counted from the same method's conduction edge in the perfect cell, with its atoms at rest, so a positive one is in the band. The valence edge is that cell's highest filled level, and a level under it means that the holes would rather be in the band. Two charges' forms may lie at different places, and what is calculated from both then includes the energy of that move. A site that has no such form, as one that traps nothing, has no value. At 30 sites of ten such defects in three compositions, r²SCAN's search was repeated with up to twice the starts and other random shakes. Of their 55 forms, 51 kept their energy within 0.05 eV. The other four differed by 0.3 to 0.5 eV (20 to 35% of r²SCAN's mean gap), two each way, so a search can miss a lower form. The two that fell were among the five traps beside F or Cl, so the level (+1/−1) may well be too high, there by 0.15 eV. In cells four times as large, relaxed again in r²SCAN at the lower cutoff and with no new search, 55 formation energies moved by 0.13 eV, and 39 levels by 0.12 (root mean squares; both about 9% of that gap). Those of charged added O, of two holes and of two trapped electrons moved by up to 0.5. At the same structures, 16 r²SCAN levels differed in VASP by 0.04 eV, and 47 formation energies by 0.08 (root mean squares; 3 and 6% of that gap). From each method's conduction edge, 27 two-electron levels of added O, and of N, F or Cl in an O's place, lay on average 0.60 eV higher in r²SCAN than in the RPA with G₀W₀'s edge, and 0.42 higher in HSE06 (20 and 14% of G₀W₀'s gap). DD-PBE0's and HISS's differed from the RPA's by 2 and 4% of it (root mean squares). No energy or level of this defect in an amorphous film was compared with a measurement, so those and their trends with composition are unchecked. In crystals, the enthalpies of making ZnF₂ and GaF₃ from their metals' oxides and F₂, with O₂ given off, were compared with measured ones, at 298 K and with r²SCAN's harmonic modes. HSE06's were 2.5% off (0.05 eV for each F; a root mean square), within our bar of 0.2 eV, r²SCAN's and DD-PBE0's 3%, and HISS's 6%. In crystalline In₂O₃ and ZnO, r²SCAN's search found no form that traps further electrons. That agrees with measured films of In₂O₃ and (Mg,Zn)O, in which F is a shallow donor, though most of their F gives no carrier. HSE06's gap of amorphous InGaZnO₄ is 21% under measured ones, and DD-PBE0's and HISS's are 8 to 9% over."], "members": [{"member": "cell 1, site 108 (Ga3)", "r²SCAN": 0.1, "HSE06": -0.13, "DD-PBE0": -0.63, "HISS": -0.44, "HSE06, relaxed": -0.16}, {"member": "cell 1, site 80 (Ga3)", "r²SCAN": 0.55, "HSE06": 0.28, "DD-PBE0": -0.26, "HISS": -0.15, "HSE06, relaxed": 0.26}, {"member": "cell 2, site 148 (Ga3)", "r²SCAN": 0.02, "HSE06": -0.31, "DD-PBE0": -0.85, "HISS": -0.72, "HSE06, relaxed": -0.33}, {"member": "cell 2, site 154 (Ga3)", "r²SCAN": 0.25, "HSE06": -0.01, "DD-PBE0": -0.53, "HISS": -0.37, "HSE06, relaxed": -0.04}, {"member": "cell 3, site 104 (Ga3)", "r²SCAN": 0.13, "HSE06": -0.08, "DD-PBE0": -0.56, "HISS": -0.33, "HSE06, relaxed": -0.09}, {"member": "cell 3, site 144 (Ga3)", "r²SCAN": 0.28, "HSE06": 0.06, "DD-PBE0": -0.46, "HISS": -0.35, "HSE06, relaxed": 0.04}, {"member": "cell 4, site 93 (Ga4)", "r²SCAN": -0.22, "HSE06": -0.45, "DD-PBE0": -0.95, "HISS": -0.77, "HSE06, relaxed": -0.47}, {"member": "cell 5, site 112 (Ga3)", "r²SCAN": 0.1, "HSE06": -0.1, "DD-PBE0": -0.6, "HISS": -0.4, "HSE06, relaxed": -0.13}, {"member": "cell 5, site 136 (Ga3)", "note": "A form of it settled lower while its hops were searched.", "r²SCAN": 0.24, "HSE06": -0.03, "DD-PBE0": -0.55, "HISS": -0.41, "HSE06, relaxed": -0.06}, {"member": "cell 6, site 112 (Ga3)", "r²SCAN": 0.07, "HSE06": -0.21, "DD-PBE0": -0.75, "HISS": -0.63, "HSE06, relaxed": -0.24}, {"member": "cell 6, site 126 (Ga3)", "r²SCAN": -0.18, "HSE06": -0.41, "DD-PBE0": -0.91, "HISS": -0.72, "HSE06, relaxed": -0.45}, {"member": "cell 7, site 166 (Ga3)", "r²SCAN": 0.05, "HSE06": -0.16, "DD-PBE0": -0.64, "HISS": -0.41, "HSE06, relaxed": -0.18}, {"member": "cell 8, site 156 (Ga3)", "r²SCAN": 0.38, "HSE06": 0.1, "DD-PBE0": -0.46, "HISS": -0.35, "HSE06, relaxed": 0.07}, {"member": "cell 8, site 83 (Ga3)", "r²SCAN": 0.48, "HSE06": 0.21, "DD-PBE0": -0.33, "HISS": -0.2, "HSE06, relaxed": 0.18}], "agreement": {"margin": 0.05, "all methods": {"on_each_member's_sign": {"agree": 2, "disagree": 10, "too_close_to_tell": 2}, "on_each_pair's_order": {"agree": 61, "disagree": 1, "too_close_to_tell": 29}}, "HSE06 against r²SCAN": {"on_each_member's_sign": {"agree": 6, "disagree": 4, "too_close_to_tell": 4}, "on_each_pair's_order": {"agree": 75, "disagree": 0, "too_close_to_tell": 16}, "mean_difference": -0.249, "mean_absolute_difference_as_percent_of_the_mean_size": 114.4, "mean_absolute_difference_in_changes_between_members_as_percent_of_their_mean_size": 16.1}, "DD-PBE0 against r²SCAN": {"on_each_member's_sign": {"agree": 2, "disagree": 10, "too_close_to_tell": 2}, "on_each_pair's_order": {"agree": 73, "disagree": 0, "too_close_to_tell": 18}, "mean_difference": -0.766, "mean_absolute_difference_as_percent_of_the_mean_size": 351.8, "mean_absolute_difference_in_changes_between_members_as_percent_of_their_mean_size": 26.6}, "HISS against r²SCAN": {"on_each_member's_sign": {"agree": 2, "disagree": 10, "too_close_to_tell": 2}, "on_each_pair's_order": {"agree": 61, "disagree": 1, "too_close_to_tell": 29}, "mean_difference": -0.607, "mean_absolute_difference_as_percent_of_the_mean_size": 278.7, "mean_absolute_difference_in_changes_between_members_as_percent_of_their_mean_size": 44.9}, "HSE06, relaxed against r²SCAN": {"on_each_member's_sign": {"agree": 5, "disagree": 5, "too_close_to_tell": 4}, "on_each_pair's_order": {"agree": 74, "disagree": 0, "too_close_to_tell": 17}, "mean_difference": -0.275, "mean_absolute_difference_as_percent_of_the_mean_size": 126.2, "mean_absolute_difference_in_changes_between_members_as_percent_of_their_mean_size": 17.3}}}, {"quantity": "the energy of filling the same site's vacancy from ½F₂, from charge 0 to +1, with electrons at the conduction edge, in eV", "methods_and_checks": ["Plane-wave PAW DFT in our DFT code, in periodic amorphous cells of about 72 metal atoms that a learned potential quenched and r²SCAN relaxed. r²SCAN found the structures, and the hybrids are single points there. DD-PBE0 has 1/ε∞ of exact exchange, and HISS is a double range-separated hybrid. Each site is an O that was chosen at random, apart from its cell's others. \"HSE06, relaxed\" is no single point, but has each structure converged again in HSE06. At each charge DFT relaxed starting structures about the site. Where a first round of those gave a form of the wanted sort, with an even number of electrons, a learned potential proposed more. The lowest form of that sort was taken, which needn't be the lowest in the cell. Where hops were searched, it then settled, step by step, into any lower minimum that it reaches with its charge kept, either over less than 0.2 eV or, if that minimum is no hop away, by a way no higher than its lowest hop. The film wasn't annealed about it. At +1 it's the ion F⁻ at the chosen O's site, or within 2.5 Å of it. At −1, r²SCAN searched for a form that traps two further electrons on metals, of which one lies within 4.2 Å of that site or of the ion. Where there is none, or the level (+1/−1) lies over the conduction edge, it's a shallow donor as far as this search shows, and any such trap is at most metastable. Its starts had the ion at or beside its site, so that form and level are for an ion that has had no time to diffuse away. Parting into a neutral vacancy and a distant ion is often lower, and is estimated apart, where both were calculated. That adds the vacancy's formation energy to that of the added ion that is its cell's lowest in r²SCAN, with no interaction or barrier. Charge 0 wasn't searched, since all three traps of one electron that we tested gave it to the band in a larger cell. A formation energy has the Fermi level at the same method's conduction edge, counts F from ½F₂ and O from ½O₂ at rest, and has Kumagai and Oba's correction for a charge's images. A level (q/q′) is the Fermi level at which those charges' lowest forms tie. Unless they say otherwise, levels are counted from the same method's conduction edge in the perfect cell, with its atoms at rest, so a positive one is in the band. The valence edge is that cell's highest filled level, and a level under it means that the holes would rather be in the band. Two charges' forms may lie at different places, and what is calculated from both then includes the energy of that move. A site that has no such form, as one that traps nothing, has no value. At 30 sites of ten such defects in three compositions, r²SCAN's search was repeated with up to twice the starts and other random shakes. Of their 55 forms, 51 kept their energy within 0.05 eV. The other four differed by 0.3 to 0.5 eV (20 to 35% of r²SCAN's mean gap), two each way, so a search can miss a lower form. The two that fell were among the five traps beside F or Cl, so the level (+1/−1) may well be too high, there by 0.15 eV. In cells four times as large, relaxed again in r²SCAN at the lower cutoff and with no new search, 55 formation energies moved by 0.13 eV, and 39 levels by 0.12 (root mean squares; both about 9% of that gap). Those of charged added O, of two holes and of two trapped electrons moved by up to 0.5. At the same structures, 16 r²SCAN levels differed in VASP by 0.04 eV, and 47 formation energies by 0.08 (root mean squares; 3 and 6% of that gap). From each method's conduction edge, 27 two-electron levels of added O, and of N, F or Cl in an O's place, lay on average 0.60 eV higher in r²SCAN than in the RPA with G₀W₀'s edge, and 0.42 higher in HSE06 (20 and 14% of G₀W₀'s gap). DD-PBE0's and HISS's differed from the RPA's by 2 and 4% of it (root mean squares). No energy or level of this defect in an amorphous film was compared with a measurement, so those and their trends with composition are unchecked. In crystals, the enthalpies of making ZnF₂ and GaF₃ from their metals' oxides and F₂, with O₂ given off, were compared with measured ones, at 298 K and with r²SCAN's harmonic modes. HSE06's were 2.5% off (0.05 eV for each F; a root mean square), within our bar of 0.2 eV, r²SCAN's and DD-PBE0's 3%, and HISS's 6%. In crystalline In₂O₃ and ZnO, r²SCAN's search found no form that traps further electrons. That agrees with measured films of In₂O₃ and (Mg,Zn)O, in which F is a shallow donor, though most of their F gives no carrier. HSE06's gap of amorphous InGaZnO₄ is 21% under measured ones, and DD-PBE0's and HISS's are 8 to 9% over."], "members": [{"member": "cell 1, site 108 (Ga3)", "r²SCAN": -3.67, "HSE06": -3.21, "DD-PBE0": -2.8, "HISS": -3.2, "HSE06, relaxed": -3.18}, {"member": "cell 1, site 80 (Ga3)", "r²SCAN": -4.57, "HSE06": -4.03, "DD-PBE0": -3.54, "HISS": -3.77, "HSE06, relaxed": -4.0}, {"member": "cell 2, site 148 (Ga3)", "r²SCAN": -4.01, "HSE06": -3.39, "DD-PBE0": -2.92, "HISS": -3.2, "HSE06, relaxed": -3.36}, {"member": "cell 2, site 154 (Ga3)", "r²SCAN": -4.46, "HSE06": -3.99, "DD-PBE0": -3.55, "HISS": -3.9, "HSE06, relaxed": -3.96}, {"member": "cell 3, site 104 (Ga3)", "r²SCAN": -4.04, "HSE06": -3.58, "DD-PBE0": -3.2, "HISS": -3.65, "HSE06, relaxed": -3.56}, {"member": "cell 3, site 144 (Ga3)", "r²SCAN": -4.33, "HSE06": -3.86, "HISS": -3.61, "HSE06, relaxed": -3.83}, {"member": "cell 4, site 93 (Ga4)", "r²SCAN": -3.65, "HSE06": -3.21, "DD-PBE0": -2.83, "HISS": -3.27, "HSE06, relaxed": -3.19}, {"member": "cell 5, site 112 (Ga3)", "r²SCAN": -4.1, "HSE06": -3.7, "DD-PBE0": -3.31, "HISS": -3.74, "HSE06, relaxed": -3.67}, {"member": "cell 5, site 136 (Ga3)"}, {"member": "cell 6, site 112 (Ga3)", "r²SCAN": -4.11, "HSE06": -3.58, "DD-PBE0": -3.12, "HISS": -3.39, "HSE06, relaxed": -3.54}, {"member": "cell 6, site 126 (Ga3)", "r²SCAN": -3.61, "HSE06": -3.18, "DD-PBE0": -2.79, "HISS": -3.22, "HSE06, relaxed": -3.13}, {"member": "cell 7, site 166 (Ga3)", "r²SCAN": -3.8, "DD-PBE0": -3.04, "HISS": -3.5, "HSE06, relaxed": -3.38}, {"member": "cell 8, site 156 (Ga3)", "r²SCAN": -4.36, "DD-PBE0": -3.31, "HISS": -3.55, "HSE06, relaxed": -3.78}, {"member": "cell 8, site 83 (Ga3)", "r²SCAN": -4.57, "HSE06": -4.03, "DD-PBE0": -3.58, "HSE06, relaxed": -4.0}]}, {"quantity": "the energy of filling the same site's vacancy from ½F₂, from charge +2 to +1, with electrons at the conduction edge, in eV", "methods_and_checks": ["Plane-wave PAW DFT in our DFT code, in periodic amorphous cells of about 72 metal atoms that a learned potential quenched and r²SCAN relaxed. r²SCAN found the structures, and the hybrids are single points there. DD-PBE0 has 1/ε∞ of exact exchange, and HISS is a double range-separated hybrid. Each site is an O that was chosen at random, apart from its cell's others. \"HSE06, relaxed\" is no single point, but has each structure converged again in HSE06. At each charge DFT relaxed starting structures about the site. Where a first round of those gave a form of the wanted sort, with an even number of electrons, a learned potential proposed more. The lowest form of that sort was taken, which needn't be the lowest in the cell. Where hops were searched, it then settled, step by step, into any lower minimum that it reaches with its charge kept, either over less than 0.2 eV or, if that minimum is no hop away, by a way no higher than its lowest hop. The film wasn't annealed about it. At +1 it's the ion F⁻ at the chosen O's site, or within 2.5 Å of it. At −1, r²SCAN searched for a form that traps two further electrons on metals, of which one lies within 4.2 Å of that site or of the ion. Where there is none, or the level (+1/−1) lies over the conduction edge, it's a shallow donor as far as this search shows, and any such trap is at most metastable. Its starts had the ion at or beside its site, so that form and level are for an ion that has had no time to diffuse away. Parting into a neutral vacancy and a distant ion is often lower, and is estimated apart, where both were calculated. That adds the vacancy's formation energy to that of the added ion that is its cell's lowest in r²SCAN, with no interaction or barrier. Charge 0 wasn't searched, since all three traps of one electron that we tested gave it to the band in a larger cell. A formation energy has the Fermi level at the same method's conduction edge, counts F from ½F₂ and O from ½O₂ at rest, and has Kumagai and Oba's correction for a charge's images. A level (q/q′) is the Fermi level at which those charges' lowest forms tie. Unless they say otherwise, levels are counted from the same method's conduction edge in the perfect cell, with its atoms at rest, so a positive one is in the band. The valence edge is that cell's highest filled level, and a level under it means that the holes would rather be in the band. Two charges' forms may lie at different places, and what is calculated from both then includes the energy of that move. A site that has no such form, as one that traps nothing, has no value. At 30 sites of ten such defects in three compositions, r²SCAN's search was repeated with up to twice the starts and other random shakes. Of their 55 forms, 51 kept their energy within 0.05 eV. The other four differed by 0.3 to 0.5 eV (20 to 35% of r²SCAN's mean gap), two each way, so a search can miss a lower form. The two that fell were among the five traps beside F or Cl, so the level (+1/−1) may well be too high, there by 0.15 eV. In cells four times as large, relaxed again in r²SCAN at the lower cutoff and with no new search, 55 formation energies moved by 0.13 eV, and 39 levels by 0.12 (root mean squares; both about 9% of that gap). Those of charged added O, of two holes and of two trapped electrons moved by up to 0.5. At the same structures, 16 r²SCAN levels differed in VASP by 0.04 eV, and 47 formation energies by 0.08 (root mean squares; 3 and 6% of that gap). From each method's conduction edge, 27 two-electron levels of added O, and of N, F or Cl in an O's place, lay on average 0.60 eV higher in r²SCAN than in the RPA with G₀W₀'s edge, and 0.42 higher in HSE06 (20 and 14% of G₀W₀'s gap). DD-PBE0's and HISS's differed from the RPA's by 2 and 4% of it (root mean squares). No energy or level of this defect in an amorphous film was compared with a measurement, so those and their trends with composition are unchecked. In crystals, the enthalpies of making ZnF₂ and GaF₃ from their metals' oxides and F₂, with O₂ given off, were compared with measured ones, at 298 K and with r²SCAN's harmonic modes. HSE06's were 2.5% off (0.05 eV for each F; a root mean square), within our bar of 0.2 eV, r²SCAN's and DD-PBE0's 3%, and HISS's 6%. In crystalline In₂O₃ and ZnO, r²SCAN's search found no form that traps further electrons. That agrees with measured films of In₂O₃ and (Mg,Zn)O, in which F is a shallow donor, though most of their F gives no carrier. HSE06's gap of amorphous InGaZnO₄ is 21% under measured ones, and DD-PBE0's and HISS's are 8 to 9% over."], "members": [{"member": "cell 1, site 108 (Ga3)", "r²SCAN": -6.17, "HSE06": -6.26, "DD-PBE0": -6.93, "HISS": -7.06, "HSE06, relaxed": -6.27}, {"member": "cell 1, site 80 (Ga3)", "r²SCAN": -5.11, "HSE06": -5.16, "DD-PBE0": -5.81, "HISS": -5.88}, {"member": "cell 2, site 148 (Ga3)", "r²SCAN": -6.28, "HSE06": -6.23, "DD-PBE0": -6.8, "HISS": -6.82, "HSE06, relaxed": -6.25}, {"member": "cell 2, site 154 (Ga3)", "r²SCAN": -5.24, "HSE06": -5.32, "DD-PBE0": -5.95, "HISS": -6.08, "HSE06, relaxed": -5.35}, {"member": "cell 3, site 104 (Ga3)", "r²SCAN": -4.75, "HSE06": -4.73, "DD-PBE0": -5.36, "HISS": -5.36, "HSE06, relaxed": -4.75}, {"member": "cell 3, site 144 (Ga3)", "r²SCAN": -5.03, "HSE06": -5.07, "DD-PBE0": -5.69, "HISS": -5.73}, {"member": "cell 4, site 93 (Ga4)", "r²SCAN": -4.47, "HSE06": -4.43, "DD-PBE0": -4.97, "HISS": -4.89, "HSE06, relaxed": -4.45}, {"member": "cell 5, site 112 (Ga3)", "r²SCAN": -4.97, "HSE06": -5.03, "DD-PBE0": -5.65, "HISS": -5.72, "HSE06, relaxed": -5.06}, {"member": "cell 5, site 136 (Ga3)"}, {"member": "cell 6, site 112 (Ga3)", "r²SCAN": -5.63, "HSE06": -5.6, "DD-PBE0": -6.2, "HISS": -6.17, "HSE06, relaxed": -5.69}, {"member": "cell 6, site 126 (Ga3)", "r²SCAN": -5.87, "HSE06": -5.87, "DD-PBE0": -6.49, "HISS": -6.52, "HSE06, relaxed": -5.93}, {"member": "cell 7, site 166 (Ga3)", "r²SCAN": -4.65, "HSE06": -4.69, "DD-PBE0": -5.33, "HISS": -5.4, "HSE06, relaxed": -4.7}, {"member": "cell 8, site 156 (Ga3)", "r²SCAN": -5.04, "HSE06": -5.04, "DD-PBE0": -5.63, "HISS": -5.63, "HSE06, relaxed": -5.06}, {"member": "cell 8, site 83 (Ga3)", "r²SCAN": -4.91, "HSE06": -5.0, "DD-PBE0": -5.66, "HISS": -5.79, "HSE06, relaxed": -5.02}]}, {"quantity": "the barrier of the lowest hop found at charge +1 (F moves to another place), in eV"}]}